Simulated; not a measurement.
{"formula": "HgGa4Sb4Te", "space_group": "R3m", "property": "point defect", "of": {"defect": "Sb on Te's site"}, "method": {"name": "DD-RSH-CAM supercell at one k-point, with the atoms held where r²SCAN+rVV10 left them after a search in PBEsol, and corrected for its size", "program": "VASP 6.6.1, with our DFT code for the band gap and the permittivities, and pydefect 0.10.1 for the correction"}, "notes": ["Those differ slightly, which adds to the error of any difference between the runs, and can by itself fail a check.", "Charges from +1 to −1 were calculated, in a supercell of 70 atoms whose images lie 11.5 Å apart. There, at one mean-value k-point, away from Γ, VASP relaxed eight defect structures with PBEsol, and then, with r²SCAN+rVV10, the best at each charge that the defect held. A relaxation stops, often at its first step in the second functional, once it is predicted to gain under 4 meV more in the first or 8 meV in the second, and that gain is counted. One that runs out of steps may have up to 50 meV left. The size correction (after Kumagai and Oba) uses a static permittivity of 15.3 to 15.4 by axis, from our DFT code's perturbation theory with r²SCAN. That functional gives this crystal a direct gap of only 0.22 eV, so the permittivity is a rough one, from a coarse k-mesh that avoids the points of high symmetry.", "Only the nearest neighbours are listed, so longer bonds may be left out.", "The remaining notes are on the crystal's structure and ground state.", "Without spin–orbit coupling, a narrow gap in r²SCAN+rVV10 of a compound of Sb, Te, Hg or Tl can be too wide as well as too narrow.", "With spin–orbit coupling a gap in r²SCAN+rVV10 is usually too narrow, so it needn't be nearer the real one than the gap without."], "caution": "Some of these results are doubtful; see the notes after them.", "values": {"host_band_gap_eV": 0.69, "stable_charges": [0, -1], "transition_levels": [{"charges": "0/-1", "above_valence_band_eV": null, "below_conduction_band_eV": null}]}, "structure": {"cell": {"a": 4.352, "c": 54.059}, "sites": [["Hg", "3a", 0, 0, 0], ["Ga", "3a", 0, 0, 0.196], ["Ga", "3a", 0, 0, 0.3993], ["Ga", "3a", 0, 0, 0.594], ["Ga", "3a", 0, 0, 0.7976], ["Sb", "3a", 0, 0, 0.0502], ["Sb", "3a", 0, 0, 0.245], ["Sb", "3a", 0, 0, 0.4483], ["Sb", "3a", 0, 0, 0.8466], ["Te", "3a", 0, 0, 0.6425]], "relaxed_in": "r²SCAN+rVV10", "starting_structure": "a calculated one, made by putting other elements into a structure from the Materials Project or the Crystallography Open Database and relaxing it with the learned potential PET-OMat"}, "ground_state": {"method": "r²SCAN+rVV10", "program": "our DFT code", "energy_above_hull_meV_per_atom": 15, "magnetic_order": "none"}, "notes_on_the_results": {"notes": ["VASP then ran DD-RSH-CAM on two of the defect's structures and on the perfect cell, with the atoms held. Those are the states that were stable in r²SCAN or might become so, and the hybrid hasn't tested any other charge. The valence-band top is the perfect cell's highest level, moved by r²SCAN's step from its k-point to the true top, and the gap of 0.7 eV is DD-RSH-CAM's by our DFT code. Spin–orbit coupling is left out, and may narrow that gap by up to a few tenths of an eV. DD-RSH-CAM's share of exact exchange falls from 100% at short range to 6% at long range, which is the inverse of the crystal's electronic permittivity, and is half way between at 0.4 Å.", "A carrier is widely spread in the hybrid. In so small a cell its exchange with itself and the size correction then make its level too deep, so that isn't settled. In our tests such acceptors came out 0.15 to 0.35 eV deeper than measured.", "As the Fermi level rises through the gap, the defect's charge goes from 0 to −1. (0/−1) isn't settled, and came out 0.27 eV above the valence-band top and 0.42 eV below the conduction-band bottom. No positive state was found to be stable in the gap.", "Counting from the valence-band top, the study from r²SCAN+rVV10's energies, in HSE06's gap of 0.6 eV, has (0/−1) shallow, about 0.021 eV from the valence-band top by a hydrogen-like model.", "At a charge of −1, it has 1 Ga at 2.58 Å and 3 Hg at 2.70 Å, where Te had 1 Ga at 2.62 Å and 3 Hg at 2.83 Å. At a charge of 0, with one unpaired electron and 62% of the atoms' spin on one Sb and four Te, it has 1 Ga at 2.58 Å and 3 Hg at 2.73 Å, where Te had 1 Ga at 2.62 Å and 3 Hg at 2.83 Å.", "At a charge of 0 a carrier has a wide orbital, which in so small a cell gains up to 0.09 eV too much by exchange with itself, so it may be bound that much less."], "on_the_method": {"known_error": "This sort of defect wasn't checked systematically, but donors' levels deeper than 0.1 eV were 0.4 eV from measured ones on average, and anion vacancies' 0.2 eV."}}, "run_times": {"this_property": ["Our DFT code, r²SCAN DFPT permittivity and Born charges with their ground state (10 atoms, 169 k-points, 1,352-point k-mesh for the density and further k-points of its own for the field's response): 4.0 min on 16 vCPUs (AMD EPYC).", "Our DFT code, RPA@r²SCAN dielectric matrix at one q-point with its ground state (10 atoms, 4 k-points, 1,233 empty bands, 150 eV screening cutoff): 29 s on 16 vCPUs (AMD EPYC).", "Our DFT code, DD-RSH-CAM single point (10 atoms, 64 k-points): 2.1 min on 16 vCPUs (Intel Xeon).", "Our DFT code, DD-RSH-CAM's screened stand-in single point with band energies, 2 runs (10 atoms, 64 k-points, bands at 3 k-points): 2.0 to 2.2 min each on 16 vCPUs (AMD EPYC).", "Our DFT code, r²SCAN single point, 2 runs (10 atoms): 8 s (49 k-points) and 14 s (169 k-points) on 4 vCPUs (AMD EPYC).", "Our DFT code, r²SCAN single point with band energies, 3 runs (10 atoms, 100 k-points): from 12 s (bands at 3 k-points) to 18 s (bands at 55 k-points) on 4 vCPUs (AMD EPYC), summing to 47 s.", "Our DFT code, HSE06 single point with band energies, 2 runs (10 atoms, 64 k-points, bands at 3 k-points): 2.3 to 2.4 min each on 16 vCPUs (AMD EPYC).", "Our DFT code, r²SCAN single point with band energies (10 atoms, 100 k-points, bands at 4 k-points): 12 s on 4 vCPUs (Intel Xeon 6975P-C).", "Our DFT code, r²SCAN DFPT permittivity and Born charges with their ground state (10 atoms, 25 k-points): 5.8 min on 4 vCPUs (AMD EPYC 9R45).", "Our DFT code, r²SCAN DFPT Γ-point phonons with their ground state (10 atoms, 25 k-points): 52 min on 4 vCPUs (Intel Xeon 6975P-C).", "pydefect, finite-size charge corrections, 8 runs: 2 to 3 s each on 4 vCPUs, summing to 19 s.", "Its runs, timed or not, include those on the perfect crystal, and the semilocal search for the defect's structures."]}}